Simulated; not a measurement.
{"formula": "HfZrO4", "space_group": "P-1", "property": "a dopant's or impurity's charge states, levels and formation energy", "of": {"defect": "interstitial Au"}, "series": ["Guests between the atoms in HfZrO4 (P-1)", "Au between the atoms in different crystals"], "results": {"r²SCAN": {"method": {"name": "r²SCAN supercell at one k-point, searched from several starting structures in PBEsol, corrected for its size, and set against HSE06's band edges, with the energies of the states that are stable or nearly so from a larger supercell of 144 atoms", "program": "VASP 6.6.1 for the supercells and the alignment of the band edges, and our DFT code for the host's permittivities, gap in HSE06 and competing phases, with our own scripts for the search, the relaxations and the size correction", "known_error": "As it's run here, against 10 measured levels of interstitials (all in Si or Ge), this method was 0.08 eV off on average, or 7% of the gap (18% at worst), where guessing mid-gap is 27% off. Any that it didn't find in the gap (2) count as at its edge. That passed our mark. As it's run here, against 33 measured levels of 4d and 5d metals on a site (21 in Si or Ge), this method was 0.18 eV off on average, or 14% of the gap (35% at worst), and mostly too high, where guessing mid-gap is 26% off. Any that it didn't find in the gap (5) count as at its edge. That passed our mark. The tests of the method as it's run here weren't blind: the calculation, and our rules for which values count, were refined after results on those cases had been seen, though nothing was fitted to them. Formation energies were checked only for 8 interstitial 3d metals in Si, and were 0.43 eV (16%) from measured ones on average, and mostly too low.", "formation_energies": "They are VASP's, all lowered by 0.01 eV, which is our DFT code's difference from it on single points at a charge of +1, each with its own elements. That is because VASP's PAW files here are lighter. At a charge of +3 the shifted energy still lies about 0.12 eV above our DFT code's."}, "values": {"host_band_gap_in_HSE06_eV": 5.38, "stable_charges": [3, 1, -1], "further_charges_may_be_stable": true, "transition_levels": [{"charges": "+3/+1", "above_valence_band_eV": 2.11, "below_conduction_band_eV": 3.27}, {"charges": "+1/-1", "above_valence_band_eV": 3.64, "below_conduction_band_eV": 1.74}], "formation_energy_with_fermi_level_at_valence_band_top_eV": {"+3": -1.46, "+2": 0.68, "+1": 2.75, "0": 6.62, "-1": 10.04}, "formation_energy_with_fermi_level_in_mid_gap_eV": 5.44, "growth_for_these_energies": {"favours_the_defect": "most", "chemical_potentials_from_elements_at_0_K_eV": {"Au": 0.0}, "in_equilibrium_with": ["elemental Au"]}, "capture_of_a_carrier": {"charge_before": 3, "captures": "electron", "zero_phonon_line_eV": 3.24, "relaxation_energy_eV": 1.22, "mean_phonon_energy_meV": 73, "huang_rhys_factor": 16.7, "classical_barrier_to_nonradiative_capture_eV": 0.83, "emission_peak_if_radiative_eV": 2.02, "emission_width_at_300_K_eV": 0.75}}, "bader_charges": {"method": "Bader's partition of r²SCAN's density in our DFT code, on VASP's structures and spins, in units of e. They are usually much smaller than formal charges.", "by_the_cell's_charge": {"+3": {"guest": 1.04, "nearest_neighbours": [{"element": "O", "count": 4, "mean_charge": -1.14, "in_the_perfect_crystal": -1.33}]}, "+1": {"guest": 0.32, "nearest_neighbours": [{"element": "O", "count": 3, "mean_charge": -1.24, "in_the_perfect_crystal": -1.34}]}, "−1": {"guest": -0.51, "nearest_neighbours": [{"element": "Hf", "count": 2, "mean_charge": 2.63, "in_the_perfect_crystal": 2.73}, {"element": "O", "count": 5, "mean_charge": -1.32, "in_the_perfect_crystal": -1.35}]}, "−2": {"guest": -0.62, "nearest_neighbours": [{"element": "Hf", "count": 1, "mean_charge": 2.61, "in_the_perfect_crystal": 2.73}, {"element": "Zr", "count": 2, "mean_charge": 2.44, "in_the_perfect_crystal": 2.69}, {"element": "O", "count": 4, "mean_charge": -1.33, "in_the_perfect_crystal": -1.35}]}, "−3": {"guest": -0.89, "nearest_neighbours": [{"element": "Hf", "count": 1, "mean_charge": 2.57, "in_the_perfect_crystal": 2.73}, {"element": "Zr", "count": 3, "mean_charge": 2.44, "in_the_perfect_crystal": 2.69}, {"element": "O", "count": 5, "mean_charge": -1.35, "in_the_perfect_crystal": -1.35}]}}}, "second_code": {"method": "Our DFT code repeated the stable states in r²SCAN as single points on VASP's structures and spins, with its own PAW files and its own energies of the elements. It then searched each for a lower electronic state, with the spin free and the atoms held. The structures, the band edges, any change in a larger supercell and any hydrogen-like estimate are taken from the first calculation, so those aren't checked.", "levels_above_valence_band": {"(+3/+1)": {"VASP_eV": 2.11, "dft_eV": 2.17, "difference_as_percent_of_the_gap": 1.2}, "(+1/−1)": {"VASP_eV": 3.64, "dft_eV": 3.66, "difference_as_percent_of_the_gap": 0.3}}, "formation_energy_from_the_elements_in_mid_gap": {"VASP_eV": 5.46, "dft_eV": 5.44, "difference_as_percent": -0.3}, "search_by_charge": {"+3": "It found no state more than 0.05 eV lower.", "+1": "It found no state more than 0.05 eV lower.", "−1": "It found no state more than 0.05 eV lower.", "−2": "It found no state more than 0.05 eV lower.", "−3": "It found no state more than 0.05 eV lower."}}, "g0w0": {"method": "Our DFT code ran G₀W₀ from r²SCAN, without spin–orbit coupling, on the host's own cell, with a k-mesh of 3×3×3, and on the defect's closed shells, with the supercell's 72 sites and one k-point. A closed shell's quasiparticle gives the level with the atoms held, and our own code corrects that for the cell's size, taking its charge as a point. VASP's energy of the relaxation that follows is added where an electron leaves, and subtracted where one arrives. A level that takes several electrons at once is the mean of its steps. These levels weren't converged in the cell's size or checked against measurements, and a d or f level can depend strongly on the functional from which G₀W₀ starts.", "host's_gap_eV": 5.74, "levels": {"(+3/+1)": {"r²SCAN's_level_as_percent_of_HSE06's_gap": 39, "G₀W₀'s_level_above_its_valence_band_eV": 1.99, "as_percent_of_its_gap": 35, "steps": [{"from_charge": 3, "to_charge": 2, "G₀W₀'s_level_with_the_atoms_held_eV": 3.23, "r²SCAN's_relaxation_energy_eV": 1.22, "change_in_a_larger_supercell_eV": 0.01}, {"from_charge": 1, "to_charge": 2, "G₀W₀'s_level_with_the_atoms_held_eV": 0.48, "r²SCAN's_relaxation_energy_eV": 1.51, "change_in_a_larger_supercell_eV": -0.03}]}, "(+1/−1)": {"r²SCAN's_level_as_percent_of_HSE06's_gap": 68, "G₀W₀'s_level_above_its_valence_band_eV": 3.79, "as_percent_of_its_gap": 66, "steps": [{"from_charge": 1, "to_charge": 0, "G₀W₀'s_level_with_the_atoms_held_eV": 5.11, "r²SCAN's_relaxation_energy_eV": 1.1, "change_in_a_larger_supercell_eV": 0.05}, {"from_charge": -1, "to_charge": 0, "G₀W₀'s_level_with_the_atoms_held_eV": 2.48, "r²SCAN's_relaxation_energy_eV": 0.98, "change_in_a_larger_supercell_eV": 0.06}]}}}}, "HSE06": {"method": {"name": "HSE06 supercell at one k-point, with the atoms relaxed from where r²SCAN left them after a search in PBEsol, and corrected for its size, with r²SCAN's changes of energy in a larger supercell of 144 atoms", "program": "Our DFT code, after the semilocal runs in VASP 6.6.1, with our own scripts for the search, the relaxations and the size correction", "known_error": "As it's run here, against 9 measured levels of interstitials (all in Si or Ge), this method was 0.13 eV off on average, or 12% of the gap (28% at worst), where guessing mid-gap is 26% off. Any that it didn't find in the gap (2) count as at its edge. That missed our pass mark, since it lacked over a fifth of the levels. It gave no value for 1 more. As it's run here, against 33 measured levels of 4d and 5d metals on a site (21 in Si or Ge), this method was 0.12 eV off on average, or 10% of the gap (32% at worst), and mostly too high, where guessing mid-gap is 26% off. Any that it didn't find in the gap (6) count as at its edge. That passed our mark. The tests of the method as it's run here weren't blind: the calculation, and our rules for which values count, were refined after results on those cases had been seen, though nothing was fitted to them."}, "values": {"host_band_gap_eV": 5.45, "stable_charges": [3, 1, -1], "further_charges_may_be_stable": true, "transition_levels": [{"charges": "+3/+1", "above_valence_band_eV": 2.18, "below_conduction_band_eV": 3.27}, {"charges": "+1/-1", "above_valence_band_eV": 3.82, "below_conduction_band_eV": 1.63}]}}, "DD-RSH-CAM": {"method": {"name": "DD-RSH-CAM supercell at one k-point, with the atoms relaxed from where r²SCAN left them after a search in PBEsol, and corrected for its size, with r²SCAN's changes of energy in a larger supercell of 144 atoms", "program": "Our DFT code, after the semilocal runs in VASP 6.6.1, with our own scripts for the search, the relaxations and the size correction", "known_error": "As it's run here, against 9 measured levels of interstitials (all in Si or Ge), this method was 0.23 eV off on average, or 20% of the gap (54% at worst), and mostly too high, where guessing mid-gap is 26% off. Any that it didn't find in the gap (2) count as at its edge. That missed our pass mark, since it lacked over a fifth of the levels. It gave no value for 1 more. As it's run here, against 31 measured levels of 4d and 5d metals on a site (21 in Si or Ge), this method was 0.17 eV off on average, or 13% of the gap (32% at worst), and mostly too high, where guessing mid-gap is 25% off. Any that it didn't find in the gap (6) count as at its edge. That passed our mark. It gave no value for 2 more. The tests of the method as it's run here weren't blind: the calculation, and our rules for which values count, were refined after results on those cases had been seen, though nothing was fitted to them."}, "values": {"host_band_gap_eV": 6.53, "stable_charges": [3, 1, -1], "further_charges_may_be_stable": true, "transition_levels": [{"charges": "+3/+1", "above_valence_band_eV": 2.82, "below_conduction_band_eV": 3.71}, {"charges": "+1/-1", "above_valence_band_eV": 4.58, "below_conduction_band_eV": 1.95}]}}}, "agreement": "The functionals r²SCAN, HSE06 and DD-RSH-CAM agree that this defect can turn positive (a donor level) or negative (an acceptor level), and that it is stable at a charge of +3, +1 and −1. A level counts here however deep it is, and needn't dope the crystal. Further charges may be stable in each. Of the levels that can be compared, (+3/+1) differs most: r²SCAN, HSE06 and DD-RSH-CAM put it 39%, 40% and 43% of the way up their gaps, and differ by 4% of the gap. These results aren't independent: the hybrids start from r²SCAN's structures and spins, or from each other's, and try no other charge, and r²SCAN takes HSE06's band edges.", "formation_energy_from_the_elements_in_mid_gap": {"about": "The guest comes from its element at 0 K, and any atom that it replaces returns to its own, so no compound limits their chemical potentials. The Fermi level is in the middle of HSE06's gap, and each method has its own lowest charge there. The elements have r²SCAN's structures and magnetic orders in each method, but for weak moments and moves worth under 0.05 eV, and any change that r²SCAN found in a larger supercell is added in each. Unless it's noted otherwise, the r²SCAN and rev-vdW-DF2 values are VASP's, shifted by our DFT code's difference from it on single points in r²SCAN. The HSE06 value comes from the same code and supercells as its levels, with no dispersion forces. The rev-vdW-DF2 value comes from single points in VASP on r²SCAN's structures and spins, at each charge within 0.5 eV of the lowest in r²SCAN. HSE06's and rev-vdW-DF2's formation energies haven't been checked against measurements.", "r²SCAN": {"program": "VASP, shifted towards our DFT code", "charge": 1, "energy_eV": 5.44}, "HSE06": {"program": "our DFT code", "charge": 1, "energy_eV": 5.6, "by_charge_with_fermi_level_at_valence_band_top_eV": {"+3": -1.48, "+1": 2.88, "−1": 10.51}}, "rev-vdW-DF2": {"program": "VASP, shifted towards our DFT code", "charge": 1, "energy_eV": 5.25}, "agreement": {"on_the_sign": "they agree", "spread_eV": 0.35, "spread_as_percent_of_the_mean_size": 6}}, "explaining_quantities": {"about": "These are for the first supercell, and the charges that came out stable, except those whose energy is only an estimate. Each functional relaxes from the last one's structure, and stops once it's predicted to gain under 8 meV more (16 in r²SCAN, after its first step), so distances may be a few hundredths of an Å off its own minimum, or still the last one's. One k-point can split bonds that should be equal, by as much as 6% for a soft centre in a narrow gap, and so a splitting of that size doesn't show a real distortion. A guest's move off its site may be false too. Orbitals are Kohn–Sham ones at the supercell's one k-point, which misses the band edges, and count from that functional's own valence-band top with no correction for the cell's charge, so they aren't transition levels. The nearest atoms needn't all be bonded.", "host_band_edges_on_r²SCAN's_structure_with_the_mean_potentials_aligned": {"r²SCAN": {"valence_band_top_eV": 0.0, "conduction_band_bottom_eV": 4.29}, "HSE06": {"valence_band_top_eV": -0.7, "conduction_band_bottom_eV": 4.68}}, "host_static_permittivity_in_r²SCAN_principal_values": [15.5, 19.6, 21.4], "r²SCAN": {"moments_and_shares": "within VASP's atomic spheres", "by_charge": {"+3": {"no_atom_moved_in_this_functional": true, "nearest_atoms_Å": {"O": [1.98, 1.98, 1.99, 1.99]}, "largest_move_of_a_host_atom_Å": 0.37, "the_cell's_moment_μB": 0, "highest_filled_orbital": {"eV": -0.15, "percent_on_the_guest": 1}, "lowest_empty_orbital": {"eV": 2.33, "percent_on_the_guest": 46}}, "+1": {"nearest_atoms_Å": {"O": [2.05, 2.14, 2.23, 2.57]}, "largest_move_of_a_host_atom_Å": 0.39, "the_cell's_moment_μB": 0, "highest_filled_orbital": {"eV": 0.69, "percent_on_the_guest": 40}, "lowest_empty_orbital": {"eV": 3.89, "percent_on_the_guest": 25}}, "-1": {"nearest_atoms_Å": {"O": [2.23, 2.45, 2.59, 2.59, 2.7], "Hf": [2.56, 2.65], "Zr": [2.73, 2.76]}, "largest_move_of_a_host_atom_Å": 0.94, "the_cell's_moment_μB": 0, "highest_filled_orbital": {"eV": 2.05, "percent_on_the_guest": 29}, "lowest_empty_orbital": {"eV": 4.42, "percent_on_the_guest": 4}}, "-2": {"is_settled": false, "nearest_atoms_Å": {"O": [2.26, 2.49, 2.62, 2.65, 2.77, 2.79], "Zr": [2.53, 2.63], "Hf": [2.67, 2.81]}, "largest_move_of_a_host_atom_Å": 1.06, "the_cell's_moment_μB": 1, "moment_on_the_guest_μB": 0.06, "highest_filled_orbital": {"eV": 3.7, "percent_on_the_guest": 11}, "lowest_empty_orbital": {"eV": 4.36, "percent_on_the_guest": 8}}, "-3": {"is_settled": false, "nearest_atoms_Å": {"O": [2.32, 2.65, 2.66, 2.82, 2.82], "Hf": [2.57], "Zr": [2.57, 2.71, 2.8]}, "largest_move_of_a_host_atom_Å": 1.62, "the_cell's_moment_μB": 0, "highest_filled_orbital": {"eV": 3.8, "percent_on_the_guest": 15}, "lowest_empty_orbital": {"eV": 4.42, "percent_on_the_guest": 4}}}}, "HSE06": {"moments_and_shares": "Hirshfeld's and Voronoi's, in our DFT code", "by_charge": {"+3": {"nearest_atoms_Å": {"O": [1.96, 1.96, 1.96, 1.96]}, "largest_move_of_a_host_atom_Å": 0.38, "the_cell's_moment_μB": 0, "highest_filled_orbital": {"eV": -0.16, "percent_on_the_guest": 1}, "lowest_empty_orbital": {"eV": 3.89, "percent_on_the_guest": 40}}, "+1": {"nearest_atoms_Å": {"O": [2.05, 2.14, 2.2, 2.56]}, "largest_move_of_a_host_atom_Å": 0.38, "the_cell's_moment_μB": 0, "highest_filled_orbital": {"eV": 0.86, "percent_on_the_guest": 34}, "lowest_empty_orbital": {"eV": 5.12, "percent_on_the_guest": 21}}, "-1": {"nearest_atoms_Å": {"O": [2.2, 2.43, 2.58, 2.61, 2.7], "Hf": [2.57, 2.65], "Zr": [2.73]}, "largest_move_of_a_host_atom_Å": 0.94, "the_cell's_moment_μB": 0, "highest_filled_orbital": {"eV": 2.51, "percent_on_the_guest": 28}, "lowest_empty_orbital": {"eV": 5.55, "percent_on_the_guest": 6}}, "-2": {"is_settled": false, "nearest_atoms_Å": {"O": [2.24, 2.49, 2.6, 2.66, 2.77, 2.79], "Zr": [2.53, 2.64], "Hf": [2.67]}, "largest_move_of_a_host_atom_Å": 1.06, "the_cell's_moment_μB": 1, "moment_on_the_guest_μB": 0.11, "highest_filled_orbital": {"eV": 4.33, "percent_on_the_guest": 12}, "lowest_empty_orbital": {"eV": 5.48, "percent_on_the_guest": 10}}, "-3": {"is_settled": false, "nearest_atoms_Å": {"O": [2.29, 2.64, 2.66, 2.84, 2.84], "Zr": [2.57, 2.71, 2.8], "Hf": [2.58]}, "largest_move_of_a_host_atom_Å": 1.64, "the_cell's_moment_μB": 0, "highest_filled_orbital": {"eV": 4.35, "percent_on_the_guest": 16}, "lowest_empty_orbital": {"eV": 5.57, "percent_on_the_guest": 5}}}}, "DD-RSH-CAM": {"moments_and_shares": "Hirshfeld's and Voronoi's, in our DFT code", "by_charge": {"+3": {"nearest_atoms_Å": {"O": [1.95, 1.95, 1.97, 1.97]}, "largest_move_of_a_host_atom_Å": 0.38, "the_cell's_moment_μB": 0, "highest_filled_orbital": {"eV": -0.15, "percent_on_the_guest": 1}, "lowest_empty_orbital": {"eV": 5.05, "percent_on_the_guest": 39}}, "+1": {"nearest_atoms_Å": {"O": [2.06, 2.16, 2.18, 2.56]}, "largest_move_of_a_host_atom_Å": 0.39, "the_cell's_moment_μB": 0, "highest_filled_orbital": {"eV": 0.94, "percent_on_the_guest": 34}, "lowest_empty_orbital": {"eV": 6.14, "percent_on_the_guest": 21}}, "-1": {"nearest_atoms_Å": {"O": [2.19, 2.44, 2.57, 2.62, 2.72], "Hf": [2.58, 2.65], "Zr": [2.73]}, "largest_move_of_a_host_atom_Å": 0.91, "the_cell's_moment_μB": 0, "highest_filled_orbital": {"eV": 2.96, "percent_on_the_guest": 30}, "lowest_empty_orbital": {"eV": 6.62, "percent_on_the_guest": 6}}, "-2": {"is_settled": false, "nearest_atoms_Å": {"O": [2.24, 2.51, 2.6, 2.66, 2.75], "Zr": [2.54, 2.64], "Hf": [2.66]}, "largest_move_of_a_host_atom_Å": 1.02, "the_cell's_moment_μB": 1, "moment_on_the_guest_μB": 0.1, "highest_filled_orbital": {"eV": 4.72, "percent_on_the_guest": 12}, "lowest_empty_orbital": {"eV": 6.53, "percent_on_the_guest": 10}}, "-3": {"is_settled": false, "nearest_atoms_Å": {"O": [2.29, 2.63, 2.64, 2.84], "Zr": [2.58, 2.71, 2.79], "Hf": [2.59]}, "largest_move_of_a_host_atom_Å": 1.63, "the_cell's_moment_μB": 0, "highest_filled_orbital": {"eV": 4.83, "percent_on_the_guest": 17}, "lowest_empty_orbital": {"eV": 6.64, "percent_on_the_guest": 5}}}}}, "structure": {"host": {"relaxed_in": "r²SCAN", "relaxed_by": "our DFT code", "cell": {"a": 5.133, "b": 5.204, "c": 5.312, "alpha": 89.89, "beta": 80.57, "gamma": 89.85}, "sites": [["Hf", "2i", 0.2229, 0.4587, 0.2084], ["Zr", "2i", 0.2246, 0.0427, 0.7095], ["O", "2i", 0.0505, 0.7554, 0.9784], ["O", "2i", 0.052, 0.7403, 0.4782], ["O", "2i", 0.4289, 0.167, 0.3435], ["O", "2i", 0.4318, 0.3345, 0.8447]], "starting_structure": "an ordered model of a disordered alloy, made by putting other elements into a structure from the Materials Project or the Crystallography Open Database and relaxing it with the learned potential PET-OMat"}, "defect_in_r²SCAN": {"supercell_vectors_Å": [[-6.006, 5.199, -5.218], [-6.042, -5.209, -5.214], [-3.35, 0.023, 10.493]], "the_16_nearest_atoms_from_the_guest_by_charge_Å": {"+3": [["O", 0.08, -0.89, 1.77], ["O", -0.08, 0.89, -1.77], ["O", -0.55, -1.7, -0.88], ["O", 0.55, 1.7, 0.88], ["Hf", -2.0, -0.19, -1.71], ["Hf", 2.01, 0.19, 1.71], ["O", -2.39, 1.25, -0.15], ["O", 2.39, -1.25, 0.16], ["Zr", 1.34, 2.5, -1.12], ["Zr", -1.34, -2.5, 1.12], ["O", 2.84, 1.25, -0.07], ["O", -2.84, -1.26, 0.07], ["Zr", -1.3, 2.85, 1.12], ["Zr", 1.3, -2.86, -1.12], ["O", -1.85, 1.31, 2.48], ["O", 1.85, -1.31, -2.48]], "+1": [["O", -0.78, 1.38, -1.3], ["O", 1.73, -0.97, 0.8], ["O", -1.35, -1.74, -0.33], ["O", 1.3, -1.15, -1.89], ["O", -0.61, -0.6, 2.47], ["O", 0.0, 2.11, 1.61], ["Hf", 1.15, 0.54, 2.34], ["Hf", -2.5, 0.06, -0.96], ["Zr", 0.6, -2.71, -0.52], ["Zr", 0.69, 2.71, -0.4], ["O", 2.32, 1.55, 0.58], ["Hf", 2.88, 0.06, -0.9], ["O", 1.71, 1.54, -2.07], ["Hf", 0.18, 0.49, -3.12], ["O", -1.55, -0.56, -2.76], ["Zr", -1.86, -2.15, 1.76]], "-1": [["O", -1.32, -1.77, -0.29], ["O", 2.03, -1.0, 0.93], ["Hf", -2.37, 0.19, -0.94], ["O", -0.9, 1.82, -1.6], ["O", 1.44, -1.15, -1.83], ["Hf", 1.22, 0.53, 2.29], ["O", -0.53, -0.62, 2.57], ["Zr", 0.66, 2.62, -0.36], ["Zr", 0.69, -2.64, -0.44], ["O", 0.09, 2.21, 1.72], ["O", 2.45, 1.6, 0.64], ["Hf", 2.94, 0.07, -0.79], ["Hf", 0.23, 0.57, -3.01], ["O", -1.45, -0.54, -2.68], ["O", 1.82, 1.56, -2.04], ["Zr", -1.79, -2.1, 1.79]], "-2, not settled": [["O", 1.28, -1.86, 0.21], ["O", -1.99, -1.15, -0.95], ["Zr", 2.35, 0.12, 0.91], ["O", -1.41, -1.27, 1.8], ["Zr", -1.17, 0.43, -2.32], ["O", 0.95, 1.89, 1.59], ["Hf", -0.59, 2.58, 0.32], ["O", 0.0, 2.16, -1.73], ["O", 0.59, -0.73, -2.62], ["Hf", -0.7, -2.69, 0.38], ["O", -2.38, 1.55, -0.68], ["Zr", -0.15, 0.49, 2.91], ["Zr", -2.9, 0.0, 0.73], ["O", -1.81, 1.54, 1.99], ["O", 1.57, -0.6, 2.74], ["O", 2.9, 1.57, -0.63]], "-3, not settled": [["O", 1.14, -2.02, 0.03], ["Hf", -0.76, 2.44, 0.26], ["Zr", 2.46, -0.22, 0.71], ["O", -1.44, -1.43, 1.71], ["O", -0.15, 1.93, -1.82], ["Zr", -1.35, 0.16, -2.34], ["Zr", -0.2, 0.32, 2.78], ["O", 0.53, -0.88, -2.63], ["O", -2.15, -1.46, -1.11], ["Hf", -0.8, -2.82, 0.21], ["O", 0.5, 2.11, 1.98], ["Zr", -2.95, -0.24, 0.57], ["O", -2.59, 1.33, -0.82], ["O", -2.0, 1.35, 1.86], ["O", 1.53, -0.79, 2.54], ["O", 2.83, 1.31, -0.72]]}}}, "notes": {"on all the methods": ["Charges from +3 to −3 were calculated, in a supercell of 72 atoms whose images lie 9.5 Å apart. There, at one mean-value k-point, away from Γ, VASP relaxed 233 defect structures with PBEsol, and then, with r²SCAN, the best at each charge that the defect held. A relaxation stops, often at its first step in the second functional, once it is predicted to gain under 4 meV more in the first or 8 meV in the second (16 after its first step), and that gain is counted. One that runs out of steps may have up to 50 meV left. The size correction (after Kumagai and Oba) uses a static permittivity of 16 to 21 by axis. Of the structures in PBEsol, 152 began from random places, at charges of +3, +2, +1, 0, −1, −2 and −3, and one of these came to no usable end. An earlier best structure at each such charge was also relaxed further in PBEsol, towards a tolerance of 0.2 meV. Where PBEsol left other forms near the best there, the lowest few were relaxed in r²SCAN too. Last, eleven in PBEsol began from the best structure of a nearby charge. That stage, with its finds carried to nearby charges, lowered the first supercell's own state by 0.09 eV at −3. Since the first supercell's size can decide between close structures, four more of them, at charges of +3, −1, −2 and −3, were relaxed in r²SCAN in a larger one too. No clearly lower state came of that.", "No charge more positive than +3 was calculated, though it may reach one, so a level may be missing, and the formation energy too high.", "Only its likeliest places and some random ones were calculated, so a lower one may have been missed.", "A guest that takes a host atom's site, and leaves that atom between the others, can count as this defect too, but the search often misses such forms. The values aren't compared with those of the two as separate defects, which may cost less.", "Only the nearest neighbours are listed, so longer bonds may be left out.", "Every value leaves out spin–orbit coupling, which in r²SCAN hardly changes the host's gap. It is strong in the 5d shell of Au, so any level or spin that involves that shell is less sure.", "The host was relaxed with its symmetry kept. On a coarser k-mesh that both codes took, VASP's gap with the supercell's PAW files differs from our DFT code's in HSE06 by −0.027 eV (−0.5%), and in DD-RSH-CAM by −0.047 eV (−0.7%). The conduction-band bottom is set by our DFT code's gap, so depths below it from VASP's cells would change by as much against VASP's own.", "DD-RSH-CAM's share of exact exchange comes from the electronic permittivity in r²SCAN, and wasn't made self-consistent. Fitted to the screening in the random-phase approximation on r²SCAN's bands, its inverse range is 1.49 Å⁻¹.", "The search can still miss a lower structure. In 91 settled defects of a random sample, twelve further random starting structures at each charge that they held lowered the least energy at some Fermi level by over 0.1 eV in 11, in r²SCAN's first supercell. The median of those falls was 0.4 eV (17% of the gap), and the largest 1.9 eV. Counting unstable charges too, 27 of 424 states fell by over 0.1 eV. This record's search had one more round than was tested there, and how often that still misses a structure wasn't measured.", "At a charge of −3, the search's last stage replaced its earlier state, for a gain of under 0.5 eV. That earlier state could still be the lower in a larger supercell or a hybrid.", "To scale any error here, 0.1 eV is 1.9% of this crystal's gap in HSE06. The tests and other runs of ours that the methods' notes cite mostly used earlier builds of the programs."], "on r²SCAN": ["Aligned by the mean electrostatic potential, HSE06's valence-band top lies 0.70 eV below r²SCAN's, and its conduction-band bottom 0.39 eV above r²SCAN's, whose gap is 4.29 eV with the supercell's settings. Unless it is said below, a deep level stays put while those edges move, so its depth changes by that edge's shift.", "With r²SCAN, VASP also relaxed the states that are stable or nearly so in a larger supercell, of 144 atoms whose images lie 12.4 Å apart, and corrected them likewise. That changed their energies by 0.00 eV at +3, +0.01 eV at +2, −0.02 eV at +1, +0.03 eV at 0, +0.09 eV at −1, +0.10 eV at −2 and +0.17 eV at −3. The results include those changes, while the structures and the relaxation that follows a capture are the first cell's. Any other charge takes the change of the nearest one that was repeated. Counting from the valence-band top, the first cell alone gave (+3/+1) at 2.11 eV; (+1/−1) at 3.59 eV; (−1/−2) at 4.98 eV; (−2/−3) at 5.14 eV. Not all of that is settled.", "The level (+3/+1) takes more than one electron at once, but there the charge +2 lies 0.03 eV higher, so near that a negative U isn't shown. The level (+1/−1) takes more than one electron at once (negative U), and there the charge 0 lies 0.22 eV higher.", "At a charge of +3, it has 4 O at 1.99 Å. At a charge of +1, it has 3 O at 2.05 to 2.23 Å. At a charge of −1, it has 5 O at 2.23 to 2.70 Å and 2 Hf at 2.56 to 2.65 Å, and one O atom has moved 0.9 Å away from it. At a charge of −2, with one unpaired electron and 73% of the atoms' spin on three Zr, it has 4 O at 2.26 to 2.65 Å, 2 Zr at 2.53 to 2.63 Å and 1 Hf at 2.67 Å, and one O atom has moved 1.1 Å away from it. At a charge of −3, it has 5 O at 2.32 to 2.82 Å, 1 Hf at 2.57 Å and 3 Zr at 2.57 to 2.80 Å, and one O atom has moved 1.6 Å away from it.", "At a charge of +3 the defect can capture an electron from the conduction-band bottom, which frees 3.24 eV. The atoms then move, by 1.9 amu^½ Å in mass-weighted distance, and give 1.22 eV to phonons, so the emission peaks at 2.02 eV. Of that relaxation, 0.33 eV is the correction for the cell's size, mostly for the ions' polarisation beyond it. The motion and its forces are only those within the cell. By the forces that set off that motion, the phonons' mean energy is 73 meV, and so the Huang–Rhys factor is 17. That makes the band 0.70 eV wide at half its height in the cold, and 0.75 eV at 300 K. The two states' parabolas cross 0.83 eV up, which is the classical barrier to capture without light. Any error in HSE06's gap passes into these energies. This capture is at the level (+3/+2), 2.14 eV above the valence-band top and 3.24 eV below the conduction-band bottom. That isn't among the levels above, since the state at a charge of +2 misses being stable by 0.03 eV where it comes nearest. In that state, with one unpaired electron and 42% of the atoms' spin on one Au, it has 4 O at 2.12 Å. Stiff modes rule the phonons' mean energy, so the Huang–Rhys factor is a lower bound. This isn't the light of a transition within Au's own d or f shells, which wasn't calculated. The electron is taken from its band's edge, though by this method it first traps itself in this crystal, by 0.17 eV, which would lower the zero-phonon line by as much. In our tests of an earlier version of this method in GaN, emission peaks were 0.15 to 0.9 eV too low, or 4 to 26% of its gap.", "Where Au has a partly filled d or f shell, its levels are less sure, since r²SCAN misplaces such a shell. The spin isn't settled, since in the first supercell, with two unpaired electrons the charge of −3 lies only about 0.10 eV higher than with none.", "A charge more negative than −1 would be unusual for this defect, and isn't counted. Its last electrons may be trapped on the host's atoms beside it. Whether a charge more negative than −1 is stable isn't known, since that turns on an energy that this method can't give.", "These numbers aren't settled, and are only for information. With the Fermi level at the valence-band top, the formation energy came out at 15.03 eV at a charge of −2 and 20.24 eV at −3. Counted from the valence-band top, the runs put the level (−1/−2) at 4.99 eV and the level (−2/−3) at 5.21 eV.", "With the Fermi level less than 0.49 eV above the valence-band top its energy is below zero, so it would form until it had pushed the Fermi level back.", "The size correction reaches 1.8 eV in the first supercell, so the energy at a charge of +3 is less sure. HSE06 often makes so wide a gap too narrow, by a few tenths of an eV or, in the widest, by over 2 eV, so levels may lie further from one edge or both than is given, and one just inside the true gap may be missed. The edges' error also passes into the formation energies of charged states, and of those with a shallow or localised carrier.", "The chemical potentials rest on energies at 0 K in r²SCAN, by our DFT code, of the elements, the host and any competing phases, each relaxed within its symmetry and searched for lower magnetic states in small cells. Those phases were picked from lists of known and predicted crystals by earlier calculations and learned potentials' estimates, so one may have been missed. Unmeasured cells that seem to be only the host with a little of the guest weren't counted."], "on HSE06": ["Our DFT code then relaxed the perfect cell and eight of the defect's structures in HSE06, on the same lattice. The perfect cell's atoms moved by up to 0.02 Å, which gained 0.10 eV, and the defect's structures were given the same moves beforehand. The valence-band top and the gap of 5.45 eV are HSE06's by our DFT code for the crystal's own cell, whose atoms were relaxed likewise, but on a k-mesh and with its symmetry kept. That widened the gap by 0.07 eV.", "The study in r²SCAN has these doubts. A charge more negative than −1 would be unusual for this defect, and isn't counted. Its last electrons may be trapped on the host's atoms beside it. Whether a charge more negative than −1 is stable isn't known, since that turns on an energy that this method can't give. The hybrid started only from its structures, so a level beside a charge of −2 isn't settled here either.", "At each structure's end our DFT code searched for a lower electronic state, with the net spin free. The atoms were held in that search, so it can miss a state that is lower only once they have moved. For the states that count it found none more than 0.03 eV lower.", "With r²SCAN, VASP also relaxed the states that are stable or nearly so in a larger supercell, of 144 atoms whose images lie 12.4 Å apart, and corrected them likewise. That changed their energies by 0.00 eV at +3, +0.01 eV at +2, −0.02 eV at +1, +0.03 eV at 0, +0.09 eV at −1, +0.10 eV at −2 and +0.17 eV at −3. HSE06 wasn't run in that cell, and its energies at those charges are given the same changes. Any other charge takes the change of the nearest one that was repeated.", "As the Fermi level rises through the gap, the defect's charge seems to go from +3 to +1, then −1, then −2, then −3. (+3/+1) lies 2.18 eV above the valence-band top and 3.27 eV below the conduction-band bottom. It takes more than one electron at once, but there the charge +2 lies 0.06 eV higher, so near that a negative U isn't shown. (+1/−1) lies 3.82 eV above the valence-band top and 1.63 eV below the conduction-band bottom. It takes more than one electron at once (negative U), and there the charge 0 lies 0.25 eV higher. (−1/−2) isn't settled, and came out 5.16 eV above the valence-band top and 0.29 eV below the conduction-band bottom. (−2/−3) isn't settled, and came out 5.31 eV above the valence-band top and 0.14 eV below the conduction-band bottom.", "Counting from the valence-band top, the study from r²SCAN's energies, in HSE06's gap of 5.38 eV on r²SCAN's structure, has (+3/+1) at 2.11 eV; (+1/−1) at 3.64 eV; (−1/−2) at 4.99 eV; (−2/−3) at 5.21 eV. Not all of that study's levels are settled.", "At a charge of +3, it has 4 O at 1.96 Å. At a charge of +1, it has 3 O at 2.05 to 2.20 Å. At a charge of −1, it has 4 O at 2.20 to 2.61 Å and 2 Hf at 2.57 to 2.65 Å, and one O atom has moved 0.9 Å away from it. At a charge of −2, with one unpaired electron and 62% of the atoms' spin on three Zr, it has 4 O at 2.24 to 2.66 Å, 2 Zr at 2.53 to 2.64 Å and 1 Hf at 2.67 Å, and one O atom has moved 1.1 Å away from it. At a charge of −3, it has 3 O at 2.29 to 2.66 Å, 2 Zr at 2.57 to 2.71 Å and 1 Hf at 2.58 Å, and one O atom has moved 1.6 Å away from it.", "The defect's own relaxation in HSE06 gained 0.04 eV at +3, 0.02 eV at +2, 0.01 eV at +1, 0.01 eV at 0, 0.02 eV at −1, 0.02 eV at −2 and 0.04 eV at −3.", "The following capture's numbers are only for information, and aren't settled, since one of its two states isn't counted as stable. At a charge of +3 the defect can capture an electron from the conduction-band bottom, which frees 3.21 eV. The atoms then move, by 1.9 amu^½ Å in mass-weighted distance, and give 1.43 eV to phonons, so the emission peaks at 1.78 eV. Of that relaxation, 0.34 eV is the correction for the cell's size, mostly for the ions' polarisation beyond it. The motion and its forces are only those within the cell. By the forces that set off that motion, the phonons' mean energy is 79 meV, and so the Huang–Rhys factor is 18. That makes the band 0.79 eV wide at half its height in the cold, and 0.83 eV at 300 K. The two states' parabolas cross 0.55 eV up, which is the classical barrier to capture without light. Any error in HSE06's gap passes into these energies. This capture is at the level (+3/+2), 2.24 eV above the valence-band top and 3.21 eV below the conduction-band bottom. That isn't among the levels above, since the state at a charge of +2 misses being stable by 0.06 eV where it comes nearest. In that state, with one unpaired electron and 42% of the atoms' spin on one Au, it has 4 O at 2.10 Å.", "Where Au has a partly filled d or f shell, its levels are less sure, since its starting structures and spins come from semilocal functionals, and a hybrid too can misplace such a shell. That near the conduction-band bottom, and at so high a charge, (−1/−2) and (−2/−3) may not lie in the gap at all, given the error of the correction for the cell's size.", "HSE06 often makes so wide a gap too narrow, by a few tenths of an eV or, in the widest, by over 2 eV, so levels may lie further from one edge or both than is given, and one just inside the true gap may be missed."], "on DD-RSH-CAM": ["Our DFT code then relaxed the perfect cell and eight of the defect's structures in DD-RSH-CAM, on the same lattice. The perfect cell's atoms moved by up to 0.06 Å, which gained 0.20 eV, and the defect's structures were given the same moves beforehand. The valence-band top and the gap of 6.53 eV are DD-RSH-CAM's by our DFT code for the crystal's own cell, whose atoms were relaxed likewise, but on a k-mesh and with its symmetry kept. That widened the gap by 0.14 eV. DD-RSH-CAM's share of exact exchange falls from 100% at short range to 21% at long range, which is the inverse of the crystal's electronic permittivity, and is half way between at 0.3 Å. Where a band edge is made of d levels whose shell isn't full, DD-RSH-CAM's gap can be far too wide: by 1 to 3 eV in the monoxides from MnO to NiO (Liu et al., 2020, J. Phys.: Condens. Matter 32, 015502). In our tests it is 0.7 eV too wide in TiO₂, whose shell is empty, and in LiCoO₂, whose cobalt has no moment, it is 6.5 eV where HSE06 gives 4.2.", "The study in r²SCAN has these doubts. A charge more negative than −1 would be unusual for this defect, and isn't counted. Its last electrons may be trapped on the host's atoms beside it. Whether a charge more negative than −1 is stable isn't known, since that turns on an energy that this method can't give. The hybrid started only from its structures, so a level beside a charge of −2 isn't settled here either.", "At each structure's end our DFT code searched for a lower electronic state, with the net spin free. The atoms were held in that search, so it can miss a state that is lower only once they have moved. For the states that count it found none more than 0.03 eV lower.", "With r²SCAN, VASP also relaxed the states that are stable or nearly so in a larger supercell, of 144 atoms whose images lie 12.4 Å apart, and corrected them likewise. That changed their energies by 0.00 eV at +3, +0.01 eV at +2, −0.02 eV at +1, +0.03 eV at 0, +0.09 eV at −1, +0.10 eV at −2 and +0.17 eV at −3. DD-RSH-CAM wasn't run in that cell, and its energies at those charges are given the same changes. Any other charge takes the change of the nearest one that was repeated.", "As the Fermi level rises through the gap, the defect's charge seems to go from +3 to +1, then −1, then −2, then −3. (+3/+1) lies 2.82 eV above the valence-band top and 3.71 eV below the conduction-band bottom. It takes more than one electron at once, but there the charge +2 lies 0.00 eV higher, so near that a negative U isn't shown. (+1/−1) lies 4.58 eV above the valence-band top and 1.95 eV below the conduction-band bottom. It takes more than one electron at once (negative U), and there the charge 0 lies 0.23 eV higher. (−1/−2) isn't settled, and came out 5.88 eV above the valence-band top and 0.64 eV below the conduction-band bottom. (−2/−3) isn't settled, and came out 6.11 eV above the valence-band top and 0.41 eV below the conduction-band bottom.", "Counting from the valence-band top, the study from r²SCAN's energies, in HSE06's gap of 5.4 eV, has (+3/+1) at 2.11 eV; (+1/−1) at 3.64 eV; (−1/−2) at 4.99 eV; (−2/−3) at 5.21 eV. That puts (+3/+1) 3.27 eV, (+1/−1) 1.74 eV, (−1/−2) 0.39 eV and (−2/−3) 0.17 eV below HSE06's conduction-band bottom. Not all of that study's levels are settled.", "At a charge of +3, it has 4 O at 1.96 Å. At a charge of +1, it has 3 O at 2.06 to 2.18 Å. At a charge of −1, it has 4 O at 2.19 to 2.62 Å and 2 Hf at 2.58 to 2.65 Å, and one O atom has moved 0.9 Å away from it. At a charge of −2, with one unpaired electron and 50% of the atoms' spin on two Zr, it has 4 O at 2.24 to 2.66 Å, 2 Zr at 2.54 to 2.64 Å and 1 Hf at 2.66 Å, and one O atom has moved 1.0 Å away from it. At a charge of −3, it has 3 O at 2.29 to 2.64 Å, 2 Zr at 2.58 to 2.71 Å and 1 Hf at 2.59 Å, and one O atom has moved 1.6 Å away from it.", "The defect's own relaxation in DD-RSH-CAM gained 0.13 eV at +3, 0.04 eV at +2, 0.04 eV at +1, 0.04 eV at 0, 0.06 eV at −1, 0.06 eV at −2 and 0.11 eV at −3.", "The following capture's numbers are only for information, and aren't settled, since one of its two states isn't counted as stable. At a charge of +3 the defect can capture an electron from the conduction-band bottom, which frees 3.71 eV. The atoms then move, by 2.0 amu^½ Å in mass-weighted distance, and give 1.44 eV to phonons, so the emission peaks at 2.26 eV. Of that relaxation, 0.32 eV is the correction for the cell's size, mostly for the ions' polarisation beyond it. The motion and its forces are only those within the cell. By the forces that set off that motion, the phonons' mean energy is 79 meV, and so the Huang–Rhys factor is 18. That makes the band 0.80 eV wide at half its height in the cold, and 0.83 eV at 300 K. The two states' parabolas cross 0.89 eV up, which is the classical barrier to capture without light. Any error in DD-RSH-CAM's gap passes into these energies. This capture is at the level (+3/+2), 2.82 eV above the valence-band top and 3.71 eV below the conduction-band bottom. That isn't among the levels above, since the state at a charge of +2 misses being stable by 0.00 eV where it comes nearest. In that state, with one unpaired electron and 40% of the atoms' spin on one Au, it has 4 O at 2.06 to 2.12 Å.", "Where Au has a partly filled d or f shell, its levels are less sure, since its starting structures and spins come from semilocal functionals, and a hybrid too can misplace such a shell."]}, "run_times": ["HSE06 single point, with a search for lower states, in our DFT code, 2 runs (72 to 73 atoms): 427 to 518 s each on 8 vCPUs (AMD EPYC).", "HSE06 relaxation, with a search for lower states, in our DFT code, 9 runs (72 to 73 atoms): 307 to 3,277 s each on 8 vCPUs (AMD EPYC, Intel Xeon).", "HSE06 band edges of the host in our DFT code (12 atoms): 26 s on 16 vCPUs (AMD EPYC).", "HSE06 relaxation of the host's own cell in our DFT code (12 atoms): 180 s on 8 vCPUs (Intel Xeon).", "HSE06 band edges of the host in our DFT code (12 atoms): 40 s on 8 vCPUs (AMD EPYC).", "DD-RSH-CAM single point, with a search for lower states, in our DFT code, 2 runs (72 to 73 atoms): 738 to 1,149 s each on 8 vCPUs (AMD EPYC, Intel Xeon).", "DD-RSH-CAM relaxation, with a search for lower states, in our DFT code, 9 runs (72 to 73 atoms): 609 to 4,562 s each on 8 vCPUs (AMD EPYC, Intel Xeon).", "DD-RSH-CAM band edges of the host in our DFT code (12 atoms): 32 s on 16 vCPUs (AMD EPYC).", "DD-RSH-CAM relaxation of the host's own cell in our DFT code (12 atoms): 278 s on 8 vCPUs (Intel Xeon).", "DD-RSH-CAM band edges of the host in our DFT code (12 atoms): 132 s on 8 vCPUs (AMD EPYC).", "HSE06 single point of a reference in our DFT code (1 atoms): 15 s on 8 vCPUs (AMD EPYC).", "r²SCAN single point, with a search for lower states, in our DFT code, 6 runs (72 to 73 atoms): 38 to 374 s each on 8 vCPUs (AMD EPYC, Intel Xeon).", "r²SCAN single point of a reference in our DFT code (1 atoms): 7 s on 8 vCPUs (Intel Xeon).", "G₀W₀ of the host in our DFT code (12 atoms): 14 s on 16 vCPUs (AMD EPYC).", "G₀W₀ of a doped supercell in our DFT code, 4 runs (73 atoms): 56 to 210 s each on 16 vCPUs (AMD EPYC)."]}